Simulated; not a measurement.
{"formula": "NiO2", "space_group": "P-3m1", "property": "Seebeck coefficient against doping and temperature", "of": {"carriers": "electrons"}, "method": {"name": "Boltzmann equation at a constant relaxation time, on r²SCAN+U's bands with spin–orbit coupling and without rVV10", "program": "The DFT code and BoltzTraP2 26.3.1", "known_error": "In our only tests with gaps over 1 eV in r²SCAN, on three oxides and TiCoSb, whose gaps reach 2.2 eV, it fell short of all 14 measured coefficients, typically by a third."}, "notes": ["BoltzTraP2 interpolated the bands from 733 k-points that symmetry leaves distinct, and misses further points near the edges by about 1 meV.", "Each mass is that of one parabolic band with as many electrons and the same conductivity or Seebeck coefficient. Those are of the electrons alone, and count the undoped crystal's own among them.", "The values without an axis are for grains of all orientations side by side.", "While one sign of carrier conducts, the coefficient depends on how the relaxation time changes with energy, and not on its length. The second set of values has scattering in proportion to the density of states, which in doped crystals missed measurements by more, nearly always falling short, and sometimes had the wrong sign.", "Doping only moves the Fermi level in the static crystal's bands, which is crude at 10²¹ per cm³. Phonon drag and polarons are left out, and whether the crystal can be so doped or so heated isn't calculated.", "The remaining notes are on the crystal's structure and ground state.", "In a compound of low-spin Fe, Co or Ni without moments, the gap in r²SCAN+U+rVV10 can be too wide as well as too narrow."], "caution": "Some of these results are doubtful; see the notes after them.", "structure": {"cell": {"a": 2.77, "c": 4.35}, "sites": [["Ni", "1a", 0, 0, 0], ["O", "2d", "1/3", "2/3", 0.2171]], "relaxed_in": "r²SCAN+U+rVV10 (U = 2.4 eV on Ni)", "starting_structure": "a guess, made by putting other elements into another crystal's structure, and relaxing or resizing it with learned potentials"}, "values": {"net_doping_per_cm3": [1e+18, 1e+19, 1e+20, 1e+21], "seebeck_coefficient_microvolt_per_K": {"300 K": [-633, -436, -243, -89], "600 K": [-732, -534, -337, -159], "900 K": [-783, -596, -399, -213]}, "seebeck_coefficient_with_scattering_by_density_of_states_microvolt_per_K": {"300 K": [-576, -378, -190, -48], "600 K": [-666, -468, -273, -96], "900 K": [-716, -522, -325, -138]}, "seebeck_coefficient_by_axis_microvolt_per_K": {"a": {"300 K": [-634, -436, -244, -89], "600 K": [-732, -534, -338, -159], "900 K": [-783, -596, -399, -212]}, "c": {"300 K": [-633, -435, -243, -89], "600 K": [-731, -533, -337, -160], "900 K": [-782, -597, -400, -214]}}, "conductivity_over_relaxation_time_1e18_per_ohm_m_s": {"300 K": [0.031, 0.31, 3.1, 27], "600 K": [0.027, 0.27, 2.7, 25], "900 K": [0.024, 0.23, 2.3, 22]}, "conductivity_over_relaxation_time_by_axis_1e18_per_ohm_m_s": {"a": {"300 K": [0.036, 0.36, 3.5, 32], "600 K": [0.031, 0.31, 3.1, 28], "900 K": [0.027, 0.27, 2.6, 25]}, "c": {"300 K": [0.022, 0.22, 2.2, 19], "600 K": [0.019, 0.19, 1.9, 18], "900 K": [0.017, 0.17, 1.6, 15]}}, "undoped_seebeck_coefficient_microvolt_per_K": {"900 K": -404}, "undoped_seebeck_coefficient_with_scattering_by_density_of_states_microvolt_per_K": {"900 K": -691}, "undoped_seebeck_coefficient_by_axis_microvolt_per_K": {"a": {"900 K": -416}, "c": {"900 K": -365}}, "undoped_conductivity_over_relaxation_time_1e18_per_ohm_m_s": {"900 K": 0.0038}, "undoped_conductivity_over_relaxation_time_by_axis_1e18_per_ohm_m_s": {"a": {"900 K": 0.0043}, "c": {"900 K": 0.0028}}, "undoped_carriers_of_each_sign_per_cm3": {"900 K": 1.2e+17}, "fermi_level_above_the_conduction_band_bottom_eV": {"300 K": [-0.13, -0.07, 0.0, 0.11], "600 K": [-0.31, -0.19, -0.07, 0.08], "900 K": [-0.52, -0.35, -0.17, 0.03]}, "conductivity_mass_in_electron_masses": {"300 K": [0.9, 0.91, 0.92, 1.0], "600 K": [1.0, 1.0, 1.0, 1.1], "900 K": [1.2, 1.2, 1.2, 1.3]}, "seebeck_mass_in_electron_masses": {"300 K": [3.0, 3.0, 3.0, 3.1], "600 K": [3.2, 3.2, 3.2, 3.3], "900 K": [3.4, 3.4, 3.5, 3.6]}, "highest_power_factor_over_relaxation_time_1e10_W_per_m_K2_s": {"300 K": 24, "600 K": 63, "900 K": 98}, "doping_at_that_power_factor_per_cm3": {"300 K": 4e+20, "600 K": 1e+21, "900 K": 1e+21}, "seebeck_coefficient_at_that_power_factor_microvolt_per_K": {"300 K": -134, "600 K": -159, "900 K": -213}, "gap_of_these_bands_eV": 1.5}, "ground_state": {"method": "r²SCAN+U+rVV10", "program": "dft", "energy_above_hull_meV_per_atom": 156, "magnetic_order": "none"}, "notes_on_the_results": {"notes": ["The undoped crystal's own electrons and holes change the coefficient by 10 μV/K or more up to 10¹⁸ per cm³ at 900 K, and the second set's often at heavier doping and lower temperature too. Those values hang on the gap, and on giving electrons and holes the same relaxation time. HSE06 gives these bands a gap of 2.48 eV.", "The bands have a gap of 1.50 eV, against a gap of 1.50 eV without spin–orbit coupling.", "Within 0.3 eV of their bottom, the conduction bands have minima at a point near k = (0, 0.29, 0.31) (4 valleys) and at a point near k = (0, 0.29, 0.31) (2 valleys). Here k is in the reciprocal axes of the conventional cell. Valleys with a barrier of under 15 meV between them count as one.", "The undoped values hang on the gap, and the coefficient above all on the assumption that electrons and holes have the same relaxation time. At 300 and 600 K the gap is too wide for the sums to give them.", "The highest power factor is sought among the dopings of 10¹⁷ to 10²¹ per cm³ that give the coefficient the carriers' own sign, and leave the Fermi level within 0.5 eV of the gap. At 600 and 900 K it is still rising at one of those limits.", "The remaining notes are on the crystal's structure and ground state.", "The crystal's relaxation began in space group C2/m with 3 atoms in the primitive cell, and ended within 0.03 Å of the higher symmetry of space group P-3m1."]}, "run_times": {"this_property": ["r²SCAN+U single point, 2 runs (3 atoms): 5 s (320 k-points) and 7 s (1,280 k-points) on 4 vCPUs (AMD EPYC).", "r²SCAN+U single point with band energies, 3 runs (3 atoms, 1,280 k-points): from 7 s (bands at 87 k-points) to 9 s (bands at 518 k-points) on 4 vCPUs (AMD EPYC), summing to 23 s.", "r²SCAN+U+SOC single point with band energies, 3 runs (3 atoms, 320 k-points): from 10 s (bands at 117 k-points) to 16 s (bands at 349 k-points) on 4 vCPUs (AMD EPYC), summing to 38 s.", "BoltzTraP2, band interpolation and Boltzmann transport (3 atoms, 6 bands, 733 irreducible k-points): 44 s on 4 vCPUs (AMD EPYC).", "BoltzTraP2, band interpolation and search for valleys (3 atoms, 6 bands, 733 irreducible k-points): 29 s on 4 vCPUs (AMD EPYC).", "Together these used 9.7 vCPU-minutes."]}}